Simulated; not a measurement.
{"material": "amorphous Dy₀.₆Ga₀.₄O₁.₅ on 4H-SiC", "family": "amorphous insulators on GaN and silicon carbide", "design": {"channel": "4H-SiC", "host": "Dy", "guest": "Ga", "share": 0.4, "nitrogen": 0}, "what": "one cell of amorphous Dy₀.₆Ga₀.₄O₁.₅", "formula": "Dy25Ga17O63", "method": "Quenched from the melt with the learned potential PET-MAD, which also gave the vibrations, and relaxed with its cell in r²SCAN (our DFT code). The gap with vibrations is from one snapshot, so its difference from the gap at rest is noisy. A gap is at Γ. It passes over one filled level for every 20 anions, and up to as many empty ones that are spread over fewer than ten atoms. The optical permittivity is from r²SCAN in VASP.", "check_against_measurements": {"summary": "Barriers for holes were compared with 18 photoemission values from three groups, mostly of simple oxides on GaN. A change of insulator within one group's values was 0.63 eV off, against 1.03 eV for predicting no change, but among the metal oxides alone it was hardly better than predicting no change. Barriers for electrons failed the same check (1.6 eV off, no better than no change), and oxynitrides, the interface's own dipole and the other properties are unchecked.", "properties": {"barrier for holes": {"bar": "missed, with an error in a change of 0.63 eV, where 0.5 was allowed and predicting no change gives 1.03", "least_change_taken_as_resolved": "0.65 eV"}}, "failed": {"barrier for electrons": "an error in a change of 1.63 eV, against a bar of 0.50 and 1.60 for predicting no change"}}, "known_limit": "Against 12 measured cases on GaN and SiC, ten of this method's conduction edges were within about 0.8 eV, as often high as low. MgO's was about 3 eV too low, and that of an oxide of Al and Ti 1.5 eV too high. So a change in the barrier for electrons between insulators was no better than predicting none. Where our DFT code holds a lanthanide's 4f shell in the core, it uses pslibrary's PAW files with an added f projector. That projector was set by agreement with VASP, so a repeat in VASP isn't wholly independent.", "caveats": ["The learned potential treated Dy as Y. DFT has Dy with its 4f shell in the core, so the edges leave out any 4f levels.", "By our own rule, a cell is partly crystallised if its cations' strongest Bragg peak is over half a perfect crystal's. Glassy ones have 0.15 to 0.4 of it, and some lie between.", "The hybrid's gaps of these glasses can miss those of real films by about 2 eV either way. Silica's is 9.9 eV against a measured 8.9 (Afanas'ev and Stesmans, 2000), and MgO's barriers on GaN are 2.3 eV for holes and 0.1 for electrons, against a measured 1.2 and 2.8 (Supardan and colleagues, 2019)."], "quench_ps": 14.4, "partly_crystallised": false, "density_g_cm3": 7.002, "optical_permittivity_zz": 3.597, "gap_ev": {"r2scan": 3.536, "hse06": 4.571, "dielectric_dependent_pbe0": 5.565, "dielectric_dependent_pbe0_with_vibrations": 5.21}, "cations": {"Dy": {"anions_around": 6.4, "median_bond_angstrom": 2.304}, "Ga": {"anions_around": 4.118, "median_bond_angstrom": 1.855}}, "largest_force_left_ev_angstrom": 0.045, "structure_from_learned_potential": {"lattice_angstrom": [[11.434, 0.0, 0.0], [0.0, 11.434, 0.0], [0.0, 0.0, 11.434]], "sites_fractional": [["O", 0.8935, 0.8678, 0.1091], ["Dy", 0.9513, 0.8519, 0.4928], ["Dy", 0.2588, 0.9488, 0.9263], ["Ga", 0.0886, 0.0913, 0.3253], ["Dy", 0.5063, 0.5166, 0.714], ["Dy", 0.5977, 0.4781, 0.2546], ["O", 0.4581, 0.081, 0.1657], ["O", 0.6194, 0.867, 0.5862], ["O", 0.3606, 0.9243, 0.5956], ["O", 0.5809, 0.5031, 0.4459], ["O", 0.0603, 0.0708, 0.1634], ["O", 0.0728, 0.2331, 0.8688], ["Ga", 0.4213, 0.934, 0.2169], ["Ga", 0.7798, 0.0731, 0.8981], ["O", 0.3684, 0.5617, 0.5774], ["Ga", 0.2657, 0.6784, 0.8738], ["Dy", 0.0079, 0.3577, 0.5403], ["Ga", 0.8243, 0.7388, 0.2419], ["Dy", 0.6846, 0.2672, 0.0701], ["Dy", 0.9042, 0.4574, 0.1887], ["O", 0.851, 0.4095, 0.3843], ["O", 0.1292, 0.5975, 0.89], ["O", 0.9253, 0.0115, 0.8854], ["O", 0.2465, 0.2691, 0.1992], ["O", 0.72, 0.0623, 0.0576], ["Dy", 0.768, 0.3729, 0.7681], ["Dy", 0.2775, 0.2013, 0.5052], ["O", 0.6781, 0.9795, 0.8154], ["O", 0.2659, 0.1493, 0.9876], ["Ga", 0.0906, 0.6247, 0.3112], ["O", 0.8749, 0.4647, 0.6337], ["O", 0.2123, 0.6556, 0.4107], ["Ga", 0.2199, 0.9073, 0.6705], ["O", 0.6551, 0.6252, 0.6675], ["O", 0.3647, 0.3868, 0.8066], ["Dy", 0.3446, 0.6666, 0.1876], ["O", 0.5139, 0.5915, 0.0969], ["Dy", 0.7318, 0.7934, 0.722], ["Ga", 0.2416, 0.4042, 0.2872], ["O", 0.5073, 0.8309, 0.129], ["O", 0.8778, 0.9882, 0.6075], ["O", 0.4169, 0.6205, 0.8576], ["O", 0.039, 0.4168, 0.064], ["Ga", 0.3649, 0.1999, 0.1065], ["Dy", 0.2573, 0.2348, 0.7976], ["O", 0.6114, 0.3655, 0.6524], ["O", 0.4832, 0.955, 0.3652], ["O", 0.0988, 0.8702, 0.9922], ["O", 0.2324, 0.8046, 0.7878], ["Dy", 0.0846, 0.2301, 0.0548], ["Ga", 0.1342, 0.5412, 0.0411], ["O", 0.3821, 0.4946, 0.2962], ["O", 0.2275, 0.0563, 0.3956], ["O", 0.2848, 0.5044, 0.0795], ["Ga", 0.4866, 0.7099, 0.984], ["Dy", 0.9716, 0.6007, 0.7479], ["O", 0.8612, 0.6336, 0.1264], ["Dy", 0.4366, 0.4464, 0.97], ["Dy", 0.6086, 0.8118, 0.407], ["O", 0.8637, 0.5047, 0.8671], ["O", 0.8716, 0.2434, 0.1752], ["O", 0.994, 0.9594, 0.3376], ["Dy", 0.7416, 0.5946, 0.9731], ["O", 0.9704, 0.7273, 0.3301], ["O", 0.4392, 0.7194, 0.3714], ["O", 0.4409, 0.9738, 0.8706], ["O", 0.328, 0.7607, 0.0055], ["O", 0.8681, 0.713, 0.5992], ["O", 0.7178, 0.6487, 0.3345], ["O", 0.0125, 0.2183, 0.3909], ["Dy", 0.0059, 0.1173, 0.7354], ["Ga", 0.9446, 0.8611, 0.9503], ["Dy", 0.0814, 0.8596, 0.1783], ["Ga", 0.2199, 0.5343, 0.5267], ["O", 0.2755, 0.8638, 0.2332], ["O", 0.1388, 0.6668, 0.1593], ["O", 0.4884, 0.2868, 0.0534], ["O", 0.7751, 0.1258, 0.3867], ["O", 0.7265, 0.4476, 0.1112], ["O", 0.4555, 0.2491, 0.4474], ["O", 0.8772, 0.7513, 0.8569], ["O", 0.13, 0.8596, 0.5486], ["O", 0.1841, 0.0337, 0.7635], ["Dy", 0.5819, 0.9432, 0.9881], ["Dy", 0.5124, 0.9963, 0.6873], ["Dy", 0.5693, 0.1392, 0.3518], ["Ga", 0.4383, 0.5697, 0.434], ["O", 0.2247, 0.3833, 0.4521], ["O", 0.7612, 0.8794, 0.3073], ["O", 0.6251, 0.1197, 0.5681], ["O", 0.6298, 0.2868, 0.2563], ["O", 0.7693, 0.2295, 0.8925], ["O", 0.0851, 0.4677, 0.293], ["Dy", 0.7566, 0.5563, 0.5157], ["Dy", 0.2927, 0.8593, 0.4319], ["O", 0.6158, 0.4671, 0.88], ["O", 0.4011, 0.1718, 0.6645], ["Dy", 0.8513, 0.0255, 0.2084], ["Ga", 0.859, 0.2562, 0.338], ["Ga", 0.5265, 0.2507, 0.5932], ["Ga", 0.7883, 0.1103, 0.5559], ["O", 0.1363, 0.2349, 0.6328], ["O", 0.8716, 0.228, 0.6326], ["O", 0.0946, 0.5206, 0.6156], ["O", 0.6265, 0.7599, 0.9225]]}, "structure_after_r2scan": {"lattice_angstrom": [[11.342, 0.076, -0.15], [0.076, 11.556, -0.244], [-0.15, -0.244, 11.326]], "sites_fractional": [["O", 0.8928, 0.8713, 0.0988], ["Dy", 0.9445, 0.8527, 0.4913], ["Dy", 0.2624, 0.95, 0.9291], ["Ga", 0.08, 0.0918, 0.329], ["Dy", 0.5083, 0.5119, 0.7122], ["Dy", 0.597, 0.4807, 0.2557], ["O", 0.4574, 0.0849, 0.1717], ["O", 0.618, 0.8561, 0.5842], ["O", 0.3619, 0.9122, 0.5991], ["O", 0.5773, 0.5135, 0.4496], ["O", 0.0536, 0.0692, 0.1642], ["O", 0.0745, 0.2322, 0.8711], ["Ga", 0.4194, 0.938, 0.2169], ["Ga", 0.78, 0.0729, 0.8949], ["O", 0.3685, 0.568, 0.5809], ["Ga", 0.2647, 0.6771, 0.8738], ["Dy", 0.0047, 0.356, 0.5376], ["Ga", 0.8212, 0.7309, 0.2447], ["Dy", 0.6902, 0.2705, 0.0655], ["Dy", 0.9079, 0.4566, 0.1922], ["O", 0.8505, 0.4153, 0.3851], ["O", 0.1268, 0.5991, 0.8883], ["O", 0.9294, 0.0175, 0.8827], ["O", 0.2446, 0.2723, 0.201], ["O", 0.7203, 0.0675, 0.0555], ["Dy", 0.771, 0.3718, 0.7655], ["Dy", 0.2766, 0.2036, 0.5042], ["O", 0.6799, 0.9708, 0.8155], ["O", 0.2699, 0.1508, 0.9896], ["Ga", 0.0929, 0.6279, 0.313], ["O", 0.8742, 0.464, 0.6345], ["O", 0.2135, 0.6591, 0.4188], ["Ga", 0.2206, 0.9012, 0.6723], ["O", 0.6642, 0.6118, 0.6842], ["O", 0.3701, 0.3772, 0.8029], ["Dy", 0.3433, 0.6673, 0.184], ["O", 0.5154, 0.595, 0.0998], ["Dy", 0.7289, 0.7848, 0.7255], ["Ga", 0.2414, 0.4054, 0.2944], ["O", 0.5131, 0.8375, 0.1302], ["O", 0.8808, 0.9956, 0.6048], ["O", 0.4171, 0.6153, 0.8584], ["O", 0.0421, 0.4155, 0.065], ["Ga", 0.3678, 0.2062, 0.1121], ["Dy", 0.2586, 0.2283, 0.7996], ["O", 0.6113, 0.3598, 0.6497], ["O", 0.4844, 0.9597, 0.3676], ["O", 0.1038, 0.8726, 0.991], ["O", 0.2302, 0.801, 0.7883], ["Dy", 0.0818, 0.2276, 0.059], ["Ga", 0.1311, 0.539, 0.0365], ["O", 0.3775, 0.4984, 0.2955], ["O", 0.2233, 0.0562, 0.3973], ["O", 0.2869, 0.5105, 0.0671], ["Ga", 0.4885, 0.7101, 0.9874], ["Dy", 0.9692, 0.6003, 0.7506], ["O", 0.8656, 0.631, 0.1254], ["Dy", 0.44, 0.4449, 0.9681], ["Dy", 0.6071, 0.8132, 0.3999], ["O", 0.866, 0.5056, 0.8706], ["O", 0.8739, 0.2522, 0.1657], ["O", 0.9953, 0.955, 0.3365], ["Dy", 0.7385, 0.5894, 0.9758], ["O", 0.9674, 0.7239, 0.3331], ["O", 0.4355, 0.7232, 0.368], ["O", 0.444, 0.9716, 0.8694], ["O", 0.3301, 0.7633, 0.0061], ["O", 0.861, 0.7138, 0.5927], ["O", 0.7118, 0.6442, 0.3281], ["O", 0.9979, 0.2199, 0.3861], ["Dy", 0.0074, 0.1172, 0.7313], ["Ga", 0.9488, 0.8693, 0.9435], ["Dy", 0.0797, 0.8575, 0.1753], ["Ga", 0.2176, 0.5381, 0.532], ["O", 0.2758, 0.8657, 0.2295], ["O", 0.1383, 0.6659, 0.1609], ["O", 0.4914, 0.2992, 0.0767], ["O", 0.7735, 0.1227, 0.3822], ["O", 0.7252, 0.4502, 0.1137], ["O", 0.4554, 0.2478, 0.4456], ["O", 0.8852, 0.7565, 0.8478], ["O", 0.1255, 0.8639, 0.5459], ["O", 0.1867, 0.0308, 0.7664], ["Dy", 0.5877, 0.9397, 0.9877], ["Dy", 0.5148, 0.9919, 0.6847], ["Dy", 0.5698, 0.1387, 0.3485], ["Ga", 0.4325, 0.5799, 0.4358], ["O", 0.2263, 0.3842, 0.4578], ["O", 0.7649, 0.8746, 0.3061], ["O", 0.6261, 0.1133, 0.5651], ["O", 0.6572, 0.2874, 0.2686], ["O", 0.7629, 0.2268, 0.885], ["O", 0.087, 0.4719, 0.2973], ["Dy", 0.7588, 0.5587, 0.5164], ["Dy", 0.2862, 0.8619, 0.4306], ["O", 0.6175, 0.4579, 0.8831], ["O", 0.4019, 0.1635, 0.6611], ["Dy", 0.852, 0.0227, 0.2078], ["Ga", 0.8293, 0.2644, 0.3271], ["Ga", 0.5258, 0.2423, 0.5957], ["Ga", 0.7905, 0.1142, 0.5507], ["O", 0.1368, 0.2324, 0.6336], ["O", 0.8723, 0.2324, 0.6321], ["O", 0.0915, 0.5225, 0.6159], ["O", 0.6282, 0.7559, 0.9253]]}, "run_times": ["r²SCAN and HSE06 on the channel's crystal in our DFT code (8 atoms): 8 s on 16 vCPUs (Intel Xeon).", "melt, quench and vibrations of the glass with PET-MAD, 6 runs (105 atoms): 1,174 to 2,427 s each on 4 vCPUs (AMD EPYC, Intel Xeon).", "r²SCAN relaxation of the glass in our DFT code, 6 runs (105 atoms): 135 to 325 s each on 16 vCPUs (AMD EPYC, Intel Xeon).", "levels of the glass in our DFT code, once with HSE06 and twice with dielectric-dependent PBE0, 6 runs (105 atoms): 336 to 485 s each on 16 vCPUs (AMD EPYC, Intel Xeon).", "melt and quench of the insulator on the channel with PET-MAD, 10 runs (280 atoms): 1,109 to 2,265 s each on 16 vCPUs (AMD EPYC).", "r²SCAN relaxation of the stack in our DFT code, 10 runs (376 atoms): 251 to 474 s each on 16 vCPUs (AMD EPYC, Intel Xeon)."]}